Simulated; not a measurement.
{"film": "amorphous InGaZnO₄ of low density (5.53 g/cm³)", "defect": "one added Cl", "series": "Added Cl atoms in amorphous InGaZnO₄ of low density (5.53 g/cm³), from site to site", "method": "Plane-wave PAW DFT in our DFT code, at the one k-point (¼, ¼, ¼) and at the film's own fixed lattice. r²SCAN found the structures, with the middle of a smooth cutoff at 330 eV in the searches and then at 540 eV. HSE06, DD-PBE0 and HISS are single points at those structures, at 510 eV. DD-PBE0 has 1/ε∞ = 0.292 of exact exchange, by the film's calculated ε∞, and HISS is a double range-separated hybrid. An even number of electrons was relaxed without spin, and then tested for a lower magnetic state in r²SCAN, but not in the hybrids. \"HSE06, relaxed\" is no single point, but has each structure converged again in HSE06. At each charge DFT relaxed starting structures about the site. Where a first round of those gave a form of the wanted sort, with an even number of electrons, a learned potential proposed more. The lowest form of that sort was taken, which needn't be the lowest in the cell. Where hops were searched, it then settled, step by step, into any lower minimum that it reaches with its charge kept, either over less than 0.2 eV or, if that minimum is no hop away, by a way no higher than its lowest hop. The film wasn't annealed about it. Only the ion Cl⁻ was searched, between the film's atoms or in the place of an O that it pushes out. The first starts lay within about 3.5 Å of the chosen O, and were followed wherever they relaxed to. A formation energy has the Fermi level at the same method's conduction edge, counts Cl from ½Cl₂ at rest, and has Kumagai and Oba's correction for a charge's images. The edges are from a 2×2×2 mesh through Γ. Electrons that spread over more than a quarter of the atoms are the band's, and give no value. Atoms' charges and spins, lengths and harmonic wavenumbers are r²SCAN's, the last with all but the defect's own atoms held. A free energy adds the ideal gases, those atoms' modes and an O₂'s spin states, less the chosen O's three modes for each O of the film that those atoms include or replace, and no other change in the film's vibrations or edges. To see whether the glass itself had relaxed, each of r²SCAN's forms was undone and relaxed, which can miss a gain. A form one hop away wasn't, and may include one. It's the end of a hop that was recorded, and others may end lower. In, Ga and Zn count as bonded to O, F or N within 2.65, 2.35 and 2.5 Å, and to Cl within 0.35 more. Two anions are bonded within 2.1 Å, or 2.3 with Cl. A metal's count of O leaves out an added O₂. Its bond to O is broken or made if it passes that length by 0.15 Å on both sides. Coordinates are in Å from the middle of the defect's anions, or from the O that has most of a lone hole, as are a form's distances to the chosen site and to other forms. The film's change leaves out any atom that is added or taken out, with its bonds.", "film's_making": "The film is modelled by 8 cubic, periodic and stoichiometric cells of 168 atoms, with no surface and no hydrogen of their own. A learned potential cooled each from a melt, at 10 K/ps from 1,900 to 700 K, in a swollen box that it then released, which left it less dense, with wider voids. r²SCAN relaxed the cells to zero pressure, though a cube keeps a shear stress of about 1 GPa, and aged them: it put a vacancy (neutral, and +2) or a proton at each O, or a hydride beside each metal atom, relaxed, undid that and relaxed again, and kept any form that was over 0.04 eV lower with no O–O or metal–metal bond. A wider search can still find lower ones. A sputtered or ALD film isn't made so, and its structure may differ.", "known_errors": "At 30 sites of ten such defects in three compositions, r²SCAN's search was repeated with up to twice the starts and other random shakes. Of their 55 forms, 51 kept their energy within 0.05 eV. The other four differed by 0.3 to 0.5 eV (20 to 35% of r²SCAN's mean gap), two each way, so a search can miss a lower form. In cells four times as large, relaxed again in r²SCAN at the lower cutoff and with no new search, 55 formation energies moved by 0.13 eV, and 39 levels by 0.12 (root mean squares; both about 9% of that gap). Those of charged added O, of two holes and of two trapped electrons moved by up to 0.5. At the same structures, 16 r²SCAN levels differed in VASP by 0.04 eV, and 47 formation energies by 0.08 (root mean squares; 3 and 6% of that gap).", "lab_check": "No energy or level of this defect in an amorphous film was compared with a measurement, so those and their trends with composition are unchecked. In crystals, the enthalpies of making ZnCl₂, GaCl₃ and InCl₃ from their metals' oxides and Cl₂, with O₂ given off, were compared with measured ones, at 298 K and with r²SCAN's harmonic modes. HSE06's were 0.06 eV off for each Cl (a root mean square; 25% of these small enthalpies), within our bar of 0.2 eV, r²SCAN's 28%, DD-PBE0's 24% and HISS's 9%. HSE06's changes between metals were off by 12% of the measured changes, within our bar of 50%. None has dispersion, which would lower these open crystals, so errors may cancel there. HSE06's gap of amorphous InGaZnO₄ is 21% under measured ones, and DD-PBE0's and HISS's are 8 to 9% over.", "cell": {"atoms": "In24 Ga24 Zn24 O96", "side_Å": 13.09, "film's_density_g/cm³": 5.53}, "site": "cell 5, site 152, an O that was chosen at random, apart from its cell's others", "cell's_gap_eV": {"r²SCAN": 1.24, "HSE06": 2.42, "DD-PBE0": 3.53, "HISS": 3.3, "HSE06, relaxed": 2.49}, "calculated_static_permittivity_in_the_correction": 11.0, "charges": [{"charge": "−1", "starting_structures": "45", "it_is": "a chloride ion", "its_anions": [{"atom": "Cl", "its_metals_(and_how_many_O_each_has)": "Ga at 2.37 Å (4 O), Zn at 2.43 Å (4 O)", "Bader_charge_e": -0.64}], "from_the_chosen_site_Å": 4.77, "film's_change": {"furthest_move": "O by 0.51 Å", "move_over_0.5_Å": "1 O"}, "atoms_within_3.5_Å_xyz": "Cl 0.00 0.00 0.00; Ga -0.50 -1.32 -1.91; Zn 0.92 1.50 -1.69; O 1.00 -0.42 -2.66; O 0.71 0.74 2.71; O -0.66 2.65 -1.31; O -0.48 -2.89 -0.92; O -2.13 -0.41 -2.20; Zn -2.18 1.62 -1.82; O -1.71 -2.17 1.77", "its_own_atoms'_wavenumbers_cm⁻¹": [268, 194, 115], "formation_energy_eV": {"r²SCAN": -0.98, "HSE06": -0.86, "DD-PBE0": -1.36, "HISS": -1.32, "HSE06, relaxed": -0.9}, "of_which_the_images'_correction_in_r²SCAN_eV": 0.14, "to_add_for_a_free_energy_eV": {"against": "1 bar of Cl₂", "100 °C": 0.34}}], "repeats": [{"method": "r²SCAN in VASP 6.6.1, with its usual PAW potentials (In_d, Ga_d, Zn, O and Cl), at 600 eV and at the same k-point and structures. Where a filled level lies within 0.5 eV of the conduction edge, the lower of a singlet and a triplet is taken. A charged cell's PBEsol start warns of BRMIX, as it begins from neutral atoms. The gases, the alignment, the gap and the edge are VASP's own, the last two from a run at Γ alone.", "cell's_gap_eV": 1.21, "formation_energy_by_charge_eV": {"−1": -0.94}}], "note_on_the_runs": "A run of rough relaxations has up to four, with the time of all and the steps of the longest.", "run_times": ["rough r²SCAN relaxations of a search, in our DFT code, 13 runs (168 to 169 atoms): 112 to 2,332 s each on 4 vCPUs (AMD EPYC, Intel Xeon).", "relaxations with a learned potential, and not DFT (169 atoms): 6 s on one shared H100.", "r²SCAN relaxation and single point, in our DFT code, 2 runs (168 to 169 atoms): 224 to 662 s each on 8 vCPUs (AMD EPYC, Intel Xeon).", "single points in HSE06, DD-PBE0, HISS, with the search for lower states, in our DFT code (169 atoms): 63 s on one H100.", "HSE06 relaxation and single point, in our DFT code (169 atoms): 25 s on one H100.", "r²SCAN force constants by finite differences, in our DFT code, 2 runs (168 to 169 atoms): 208 to 498 s each on 8 vCPUs (AMD EPYC, Intel Xeon).", "the molecule Cl₂ in each method, with its modes, in our DFT code (2 atoms): 701 s on 8 vCPUs (Intel Xeon).", "rough r²SCAN relaxations of a search, in our DFT code (168 atoms): 53 s on 8 vCPUs (AMD EPYC).", "single points in HSE06, DD-PBE0, HISS, with the search for lower states, in our DFT code (168 atoms): 41 s on one H200.", "HSE06 relaxation and single point, in our DFT code (168 atoms): 25 s on one H200.", "single points in r²SCAN, HSE06, DD-PBE0, HISS, with the search for lower states, in our DFT code (168 atoms): 127 s on one H200.", "single points in HSE06, with the search for lower states, in our DFT code (168 atoms): 36 s on one H200."]}